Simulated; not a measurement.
{"formula": "CsLiPtCl6", "space_group": "P312", "property": "relaxed structure and formation energy", "method": {"name": "r²SCAN+rVV10", "program": "dft"}, "notes": ["A learned potential took the relaxation's first steps, and DFT finished it. No distortion of lower symmetry was looked for, except any that an order of spins or orbitals brings, so the crystal may be unstable against one.", "The values with spin–orbit coupling rest on a further run, with no atom moved. All the others leave it out.", "The hull is built from a list of measured and predicted phases of these elements, in the same method. Most of those were relaxed by a learned potential and then loosely by DFT, which in a few left the potential's cell as it was.", "In our tests the cohesive energies of 22 transition metals missed by 0.4 eV per atom on average, and a compound carries its elements' errors in proportion.", "The formation energy is relative to bcc Cs, bcc Li, fcc Pt and Cl₂ molecules.", "Our list of phases has no other structure of this formula, so none was compared.", "In our tests on compounds of Rh, Ir, Pd, Pt or Au with oxygen or a halogen, the gap in r²SCAN+rVV10 was typically 30 to 50% narrower than HSE06's, which may itself be too wide.", "With spin–orbit coupling a gap in r²SCAN+rVV10 is usually too narrow, so it needn't be nearer the real one than the gap without."], "structure": {"cell": {"a": 6.278, "c": 7.789}, "sites": [["Cs", "1a", 0, 0, 0], ["Li", "1d", "1/3", "2/3", 0.5], ["Pt", "1f", "2/3", "1/3", 0.5], ["Cl", "6l", 0.3715, 0.0232, 0.6729]], "relaxed_in": "r²SCAN+rVV10", "before_relaxation": {"source": "a calculated one from the Alexandria database", "space_group": "P312", "cell": {"a": 6.493, "c": 7.803}, "sites": [["Cs", "1a", 0, 0, 0], ["Li", "1d", "1/3", "2/3", 0.5], ["Pt", "1f", "2/3", "1/3", 0.5], ["Cl", "6l", 0.3801, 0.028, 0.6734]]}}, "values": {"formation_energy_eV_per_atom": -1.402, "energy_above_hull_meV_per_atom": 78, "cohesive_energy_eV_per_atom": 3.22, "band_gap_eV": 2.44, "gap_is_direct": true, "least_direct_gap_eV": 2.44, "density_g_per_cm3": 3.42, "volume_Å3_per_atom": 29.54, "magnetic_order": "none", "formation_energy_with_spin_orbit_eV_per_atom": -1.408, "band_gap_with_spin_orbit_eV": 2.29, "least_direct_gap_with_spin_orbit_eV": 2.29, "dimensions_of_bonding": 3, "is_polar": false, "nearest_neighbours_Å": {"Pt–Cl": 2.33, "Li–Cl": 2.52, "Cs–Cl": 3.41}, "neighbours": {"Cs": "6 Cl at 3.41 Å", "Li": "6 Cl at 2.52 Å [LiCl₆ octahedron, angles 79 to 94°]", "Pt": "6 Cl at 2.33 Å [PtCl₆ octahedron]", "Cl": "1 Pt at 2.33 Å, 1 Li at 2.52 Å and 1 Cs at 3.41 Å"}, "shortest_distances_of_other_pairs_Å": {"Li–Pt": 3.62}, "lowest_mixture_of_other_formulas": [{"formula": "Cs2PtCl6", "space_group": "Fm-3m", "share_of_atoms": 0.5, "formation_energy_eV_per_atom": -1.592, "structure_is_from": "the Materials Project"}, {"formula": "Li2PtCl6", "space_group": "R-3", "share_of_atoms": 0.5, "formation_energy_eV_per_atom": -1.368, "structure_is_from": "our own calculations"}], "energy_above_that_mixture_meV_per_atom": 78}, "notes_on_the_results": {"notes": ["Through its 6 Cl, Li shares edges with 3 Pt. Through its 6 Cl, Pt shares edges with 3 Li. That count leaves out Cs.", "No moments survive from a start with parallel spins.", "The band gap is direct, at a point near k = (0.67, −0.33, 0.08). The valence bands are as high at M, to within 0.01 eV. Here k is in the reciprocal axes of the conventional cell."], "on_the_method": {"known_error": "On compounds with a large volume per atom in our tests, it missed measured formation enthalpies by 0.06 eV per atom and volumes by 1.7% on average. Its competing phases and elements may have used any of our builds. Put on one zero, their energies agreed within 0.13 meV per atom in nine of ten, but about one magnetic run in fifty ended in another state."}}, "run_times": {"relaxation_and_ground_state": ["The learned potential PET-MAD, first guess at the structure, which DFT may not use (9 atoms): 12 s on 4 vCPUs (AMD EPYC).", "r²SCAN+rVV10 single point, 3 runs (9 atoms): from 4 s (24 k-points) to 13 s (48 k-points, spin-polarised) on 4 vCPUs, summing to 24 s.", "r²SCAN+rVV10 relaxation (9 atoms, 48 k-points, 5 steps): 14 s on 4 vCPUs (Intel Xeon).", "r²SCAN+rVV10 single point with band energies, 3 runs (9 atoms, 48 k-points): from 4 s (bands at 7 k-points) to 7 s (bands at 34 k-points) on 4 vCPUs (AMD EPYC), summing to 16 s.", "r²SCAN+rVV10+SOC single point with band energies, 2 runs (9 atoms, 24 k-points): 7 s (with a search for the band edges over many further k-points) and 12 s (bands at 11 k-points) on 16 vCPUs.", "Together these used 9.5 vCPU-minutes."]}}